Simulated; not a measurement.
{"formula": "Ca3BiSb", "space_group": "Pmmn", "property": "Seebeck coefficient against doping and temperature", "of": {"carriers": "electrons"}, "method": {"name": "Boltzmann equation at a constant relaxation time, on HSE06's bands with spin–orbit coupling, as our own script fitted them to its levels and r²SCAN's", "program": "The DFT code and BoltzTraP2 26.3.1", "known_error": "In our tests on 16 doped crystals with gaps under 1 eV in r²SCAN, it missed 66 measured coefficients by 20 μV/K in the median, and nine in ten by under 70."}, "notes": ["BoltzTraP2 interpolated the bands from 265 k-points that symmetry leaves distinct, and misses further points near the edges by about 2 meV.", "Each mass is that of one parabolic band with as many electrons and the same conductivity or Seebeck coefficient. Those are of the electrons alone, and count the undoped crystal's own among them.", "The values without an axis are for grains of all orientations side by side.", "While one sign of carrier conducts, the coefficient depends on how the relaxation time changes with energy, and not on its length. The second set of values has scattering in proportion to the density of states, which in doped crystals missed measurements by more, nearly always falling short, and sometimes had the wrong sign.", "The highest power factor is sought among the dopings of 10¹⁷ to 10²¹ per cm³ that give the coefficient the carriers' own sign, and leave the Fermi level within 0.5 eV of the gap.", "Doping only moves the Fermi level in the static crystal's bands, which is crude at 10²¹ per cm³. Phonon drag and polarons are left out, and whether the crystal can be so doped or so heated isn't calculated.", "The remaining notes are on the crystal's structure and ground state.", "Without spin–orbit coupling, the gap in r²SCAN+rVV10 of a compound of Pb, Bi or Po can be far wider than the real one, as it is in PbTe and Bi₂Te₃.", "With spin–orbit coupling a gap in r²SCAN+rVV10 is usually too narrow, so it needn't be nearer the real one than the gap without."], "caution": "Some of these results are doubtful; see the notes after them.", "values": {"net_doping_per_cm3": [1e+18, 1e+19, 1e+20, 1e+21], "seebeck_coefficient_microvolt_per_K": {"300 K": [-572, -374, -185, -44], "600 K": [-650, -454, -258, -81], "900 K": [-354, -488, -298, -111]}, "seebeck_coefficient_with_scattering_by_density_of_states_microvolt_per_K": {"300 K": [-521, -325, -147, -34], "600 K": [-604, -417, -225, -60], "900 K": [165, -420, -266, -80]}, "seebeck_coefficient_by_axis_microvolt_per_K": {"a": {"300 K": [-588, -390, -197, -48], "600 K": [-664, -466, -269, -88], "900 K": [-522, -503, -309, -120]}, "b": {"300 K": [-525, -328, -141, -39], "600 K": [-592, -413, -221, -86], "900 K": [412, -380, -285, -142]}, "c": {"300 K": [-570, -373, -184, -42], "600 K": [-649, -451, -255, -77], "900 K": [-568, -488, -293, -104]}}, "conductivity_over_relaxation_time_1e18_per_ohm_m_s": {"300 K": [0.045, 0.45, 4.4, 39], "600 K": [0.042, 0.42, 4.2, 37], "900 K": [0.069, 0.4, 3.9, 35]}, "conductivity_over_relaxation_time_by_axis_1e18_per_ohm_m_s": {"a": {"300 K": [0.037, 0.38, 3.9, 40], "600 K": [0.039, 0.39, 4.0, 39], "900 K": [0.059, 0.39, 3.9, 37]}, "b": {"300 K": [0.011, 0.1, 0.85, 4.0], "600 K": [0.0069, 0.068, 0.62, 4.1], "900 K": [0.042, 0.06, 0.53, 4.3]}, "c": {"300 K": [0.087, 0.86, 8.5, 72], "600 K": [0.08, 0.8, 7.9, 69], "900 K": [0.11, 0.74, 7.2, 63]}}, "undoped_seebeck_coefficient_microvolt_per_K": {"600 K": 116, "900 K": 3}, "undoped_seebeck_coefficient_with_scattering_by_density_of_states_microvolt_per_K": {"600 K": 603, "900 K": 366}, "undoped_seebeck_coefficient_by_axis_microvolt_per_K": {"a": {"600 K": -292, "900 K": -271}, "b": {"600 K": 721, "900 K": 512}, "c": {"600 K": -471, "900 K": -409}}, "undoped_conductivity_over_relaxation_time_1e18_per_ohm_m_s": {"600 K": 0.0025, "900 K": 0.059}, "undoped_conductivity_over_relaxation_time_by_axis_1e18_per_ohm_m_s": {"a": {"600 K": 0.0015, "900 K": 0.039}, "b": {"600 K": 0.0034, "900 K": 0.073}, "c": {"600 K": 0.0025, "900 K": 0.064}}, "undoped_carriers_of_each_sign_per_cm3": {"600 K": 2.3e+16, "900 K": 6.6e+17}, "fermi_level_above_the_conduction_band_bottom_eV": {"300 K": [-0.11, -0.05, 0.03, 0.19], "600 K": [-0.27, -0.15, -0.02, 0.19], "900 K": [-0.43, -0.27, -0.08, 0.17]}, "conductivity_mass_in_electron_masses": {"300 K": [0.63, 0.63, 0.64, 0.72], "600 K": [0.67, 0.67, 0.68, 0.76], "900 K": [0.72, 0.72, 0.73, 0.81]}, "seebeck_mass_in_electron_masses": {"300 K": [1.8, 1.8, 1.8, 1.5], "600 K": [1.7, 1.7, 1.7, 1.4], "900 K": [1.6, 1.6, 1.6, 1.4]}, "highest_power_factor_over_relaxation_time_1e10_W_per_m_K2_s": {"300 K": 16, "600 K": 35, "900 K": 50}, "doping_at_that_power_factor_per_cm3": {"300 K": 2e+20, "600 K": 3e+20, "900 K": 5e+20}, "seebeck_coefficient_at_that_power_factor_microvolt_per_K": {"300 K": -148, "600 K": -162, "900 K": -170}, "gap_of_these_bands_eV": 0.82}, "structure": {"origin_choice": 2, "cell": {"a": 4.706, "b": 7.545, "c": 9.397}, "sites": [["Ca", "2a", 0.25, 0.25, 0.0648], ["Ca", "4e", 0.25, 0.0154, 0.6735], ["Bi", "2b", 0.25, 0.75, 0.1477], ["Sb", "2a", 0.25, 0.25, 0.3949]], "relaxed_in": "r²SCAN+rVV10", "starting_structure": "a calculated one from the Alexandria database"}, "ground_state": {"method": "r²SCAN+rVV10", "program": "dft", "energy_above_hull_meV_per_atom": 23, "magnetic_order": "none"}, "notes_on_the_results": {"notes": ["The bands are r²SCAN's, corrected by a fit to HSE06's own levels at 50 k-points. Near the edges the fit misses a point that is left out of it by about 6 meV, on average.", "The bands have a gap of 0.82 eV, against a gap of 0.69 eV in r²SCAN with spin–orbit coupling. HSE06 was made self-consistent on a thin k-mesh, which can widen a narrow gap by about 0.05 eV.", "Within 0.3 eV of their bottom, the conduction bands have minima at a point near k = (0.48, 0.29, 0.5) (2 valleys, shared by 2 bands) and at Γ (one valley, 0.07 eV higher). Here k is in the reciprocal axes of the conventional cell. Near the conduction band's bottom the fit misses one of HSE06's own levels by 36 meV, so a valley there may be only the fit's, and the electrons' masses and coefficients may be well off. Valleys with a barrier of under 15 meV between them count as one.", "The undoped crystal's own electrons and holes change the coefficient by 10 μV/K or more up to 10¹⁸ per cm³ at 900 K, and the second set's often at heavier doping and lower temperature too. Those values hang on the gap, and on giving electrons and holes the same relaxation time.", "The undoped values hang on the gap, and the coefficient above all on the assumption that electrons and holes have the same relaxation time. At 600 K they hold only for a perfect crystal, since a real one's defects can outnumber so few carriers. At 300 K the gap is too wide for the sums to give them."]}, "run_times": {"this_property": ["r²SCAN single point, 2 runs (10 atoms): 7 s (45 k-points) and 16 s (108 k-points) on 4 vCPUs (AMD EPYC).", "r²SCAN single point with band energies (10 atoms, 72 k-points, bands at 88 k-points): 11 s on 16 vCPUs (AMD EPYC).", "r²SCAN single point with band energies, 2 runs (10 atoms, 72 k-points): 15 s (bands at 10 k-points) and 16 s (bands at 11 k-points) on 4 vCPUs (AMD EPYC).", "r²SCAN+SOC single point with band energies, 7 runs (10 atoms, 60 k-points): from 13 s (bands at 8 k-points) to 50 s (bands at 115 k-points) on 16 vCPUs (AMD EPYC), summing to 3.3 min.", "Gaussian-process model of a hybrid's correction to the bands, 4 runs: 1 to 2 s each on 4 vCPUs (AMD EPYC), summing to 7 s.", "HSE06+SOC single point with band energies, 3 runs (10 atoms, 18 k-points, light settings): from 98 s (bands at 12 k-points) to 2.4 min (bands at 18 k-points) on 16 vCPUs (AMD EPYC), summing to 6.1 min.", "BoltzTraP2, band interpolation and Boltzmann transport (10 atoms, 10 bands, 265 irreducible k-points): 8 s on 4 vCPUs (AMD EPYC).", "BoltzTraP2, band interpolation and search for valleys (10 atoms, 10 bands, 265 irreducible k-points): 5 s on 4 vCPUs (AMD EPYC).", "Together these used 2.6 vCPU-hours."]}}